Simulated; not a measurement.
{"formula": "Sr4V2O4(Se2O5)(SeO3)4", "space_group": "Fdd2", "property": "relaxed structure and ground state", "method": {"name": "MS2", "program": "VASP 6.6.1", "in_general": "The crystal is relaxed with density functional theory in VASP, a plane-wave PAW code, using MS2, a meta-GGA functional, with spin. DFT starts from a learned potential's guess (PET-MAD or PET-OMat) where that lies near the starting structure, and from the starting structure too where the guess goes far. A few collinear magnetic orders are tried wherever a moment survives, and the relaxation keeps the starting symmetry unless such an order lowers it. All this is at 0 K, for perfectly ordered crystals, without zero-point energy, spin–orbit coupling, a Hubbard U or long-range dispersion forces. VASP gives the energies, forces and stresses, and our own optimiser moves the atoms and the cell, with the stress corrected for the finite cutoff. In our tests, runs on one structure settled in states up to 0.17 eV per atom apart, and volumes were up to 8% too small."}, "structure": {"cell": {"a": 12.142, "b": 25.539, "c": 12.936}, "sites": [["Sr", "16b", 0.1064, 0.2141, 0], ["Sr", "16b", 0.121, 0.3761, 0.9759], ["V", "16b", 0.107, 0.13, 0.2549], ["Se", "16b", 0.0992, 0.0626, 0.9569], ["Se", "16b", 0.1076, 0.4489, 0.7224], ["Se", "16b", 0.1244, 0.0217, 0.5083], ["O", "8a", 0, 0, 0.4404], ["O", "16b", 0.0156, 0.4228, 0.5312], ["O", "16b", 0.0344, 0.4052, 0.7983], ["O", "16b", 0.038, 0.2128, 0.553], ["O", "16b", 0.0467, 0.0523, 0.8361], ["O", "16b", 0.0586, 0.1645, 0.1589], ["O", "16b", 0.0726, 0.0482, 0.6171], ["O", "16b", 0.0704, 0.1539, 0.3971], ["O", "16b", 0.078, 0.2142, 0.8018], ["O", "16b", 0.0814, 0.3277, 0.4598], ["O", "16b", 0.087, 0.3712, 0.1863]], "relaxed_in": "MS2", "starting_structure": "a measured one from the Crystallography Open Database", "before_relaxation": {"space_group": "Fdd2", "cell": {"a": 12.158, "b": 25.161, "c": 12.859}, "sites": [["Sr", "16b", 0.1094, 0.2143, 0], ["Sr", "16b", 0.1212, 0.3794, 0.9769], ["V", "16b", 0.1055, 0.1305, 0.2555], ["Se", "16b", 0.098, 0.061, 0.9578], ["Se", "16b", 0.1099, 0.4502, 0.7235], ["Se", "16b", 0.1206, 0.0255, 0.5062], ["O", "8a", 0, 0, 0.4412], ["O", "16b", 0.0166, 0.4251, 0.53], ["O", "16b", 0.0352, 0.4066, 0.7971], ["O", "16b", 0.0388, 0.2139, 0.5562], ["O", "16b", 0.0476, 0.0522, 0.8357], ["O", "16b", 0.0553, 0.1654, 0.1604], ["O", "16b", 0.0653, 0.0527, 0.6126], ["O", "16b", 0.0691, 0.1548, 0.3994], ["O", "16b", 0.0763, 0.2198, 0.8026], ["O", "16b", 0.0809, 0.3288, 0.4579], ["O", "16b", 0.0894, 0.3703, 0.1901]]}}, "values": {"volume_Å3_per_atom": 15.19, "density_g_per_cm3": 4.18, "formation_energy_eV_per_atom": -1.838, "band_gap_eV": 3.03, "least_direct_gap_eV": 3.03, "magnetic_order": "none"}, "measured": ["Measured at an unlisted temperature: a = 12.158 Å, b = 25.161 Å and c = 12.859 Å (Yeon et al., Inorganic Chemistry, 2011; COD 4327890). The relaxed volume is 2.0% larger. In the measured cell, the relaxed fractional coordinates put every atom within 0.16 Å of its measured place."], "notes_on_the_results": {"notes": ["Relaxed Sr₄V₂O₄(Se₂O₅)(SeO₃)₄: space group Fdd2, 66 atoms in the primitive cell, 15.19 Å³ per atom, 4.18 g/cm³", "Neighbours: Sr1 has 9 O at 2.48 to 3.15 Å. Sr2 has 8 O (7 at 2.53 to 2.76 and 1 at 3.14 Å) [1 more O at 3.33 Å]. V has 5 O (2 at 1.63 to 1.64 and 3 at 1.92 to 2.02 Å, the nearest two 109° apart). Se1, Se2 and Se3 have 3 O at 1.67 to 1.83 Å [SeO₃ trigonal pyramid]. O1 has 2 Se at 1.83 Å (123° apart). O2 has 1 Se at 1.73 Å and 1 V at 1.92 Å (Se–O–V 132°). O3 and O8 have 1 Se at 1.73 to 1.74 Å, 1 V at 1.99 to 2.02 Å (Se–O–V 125 to 127°) and 1 Sr at 2.63 to 2.65 Å. O4 has 1 Se at 1.68 Å and 2 Sr at 2.65 and 3.14 Å. O5 and O11 have 1 Se at 1.71 Å and 3 Sr at 2.56 to 2.78 Å. O6 and O10 have 1 V at 1.63 to 1.64 Å and 1 Sr at 2.48 to 2.57 Å. O7 has 1 Se at 1.68 Å and 3 Sr (1 at 2.53, 1 at 2.88 and 1 at 3.15 Å). O9 has 1 Se at 1.67 Å and 2 Sr at 2.53 and 2.59 Å. The shortest Sr–Se distance is 3.42 Å, Sr–V 3.87 Å and Sr–Sr 3.94 Å.", "DFT ends in this structure both from the starting structure and from a learned potential's guess.", "Formation energy: −1.838 eV per atom, from fcc Sr (space group Fm-3m), bcc V (space group Im-3m), trigonal Se (space group P3_121) and O₂ molecules.", "Magnetism: no moments survive from a start with parallel spins.", "Band gap (MS2): 3.03 eV, direct, at Γ."]}, "run_times": {"this_calculation": ["The learned potential PET-OMat, first guess at the structure, which DFT may not use (66 atoms): 19 s on 4 vCPUs (AMD EPYC).", "VASP, MS2 single point, 3 runs (66 atoms): from 33 min (9 k-points, spin-polarised, light settings) to 54 min (32 k-points) on 16 vCPUs (AMD EPYC), summing to 2.0 h.", "The learned potential PET-OMat, finite-difference Hessian to precondition DFT's relaxation, 2 runs (66 atoms): 38 to 40 s each on 4 vCPUs (AMD EPYC).", "VASP, MS2 relaxation (66 atoms, 9 k-points, 7 steps): 85 min on 32 vCPUs (AMD EPYC).", "VASP, MS2 relaxation (66 atoms, 9 k-points, 8 steps): 1.8 h on 16 vCPUs (AMD EPYC).", "VASP, MS2 single point with band energies (66 atoms, 9 k-points, bands at 52 k-points): 2.8 h on 16 vCPUs (AMD EPYC).", "Together these used 153 vCPU-hours."]}}